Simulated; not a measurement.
{"series": "Guests put into the same voids of amorphous Ta₄N₅, in which only the guest changes", "guest": "Sb", "host": "amorphous Ta₄N₅", "what": "One extra Sb atom, put in turn into each cell's roomiest void and the roomiest that lies 4.5 Å or more from that, and the lowest way that was found out of the place in which it comes to rest. That can be the site of a host atom, which it has pushed away. These are single hops, often uphill or with neighbours moving too, and not a path across the film.", "method": "Plane-wave PAW DFT in our DFT code, in neutral cells at the host's own lattice, with a Gaussian smearing of 0.1 eV and no vibrational terms. r²SCAN relaxed the atoms to about 0.025 eV/Å, and ran climbing-image elastic bands to 0.06, at the one k-point (¼, ¼, ¼) and without the program's default test that a top has only one unstable direction. Its energies are single points with a search for lower electronic states, on a shifted 2×2×2 mesh, with a smooth cutoff centred on 510 eV, and are extrapolated to no smearing. PBEsol and RPBE have the same structures, scaled to the host's volume in that functional, with no relaxation or search of their own, so a very low barrier can come out negative. They start from r²SCAN's state, or for a foreign guest from V to Ni afresh, with a moment on it.", "search": "The learned potential PET-MAD-S 1.6 let the guest fall, up to six times, to any lower state that it found within 2 Å or behind a barrier under 0.3 eV. It then pulled it in up to 16 directions until it rested in a well 2 Å or more away, and relaxed up to six of those paths. r²SCAN ran up to four of the lowest. From r²SCAN's start, another learned potential then made bands to up to 32 points around the guest, and r²SCAN ran up to three of the lowest. Where r²SCAN met a lower start, both searches proposed again from there, for up to six rounds in all. r²SCAN's lowest band from the last start that moves the guest 1.8 Å or more is given, with any that ends in a well preferred.", "definitions": "The solution energy is the cell's with the guest, less the host's and that of an atom of the guest's element. Where the host relaxed to a lower state once the guest was taken out, that state is the reference (host_settled_by_eV). The barrier is the path's top over its start, and the top over the element is the sum of those two. Any settling of the glass along the path counts in its top and end. Where the guest's resting place includes the chief moves of a still lower state, which the same cell reached once a guest was taken out in another run, that one is the reference (host_settled_in_another_run_by_eV). An element's reference is its crystal, relaxed in each functional: rhombohedral Sb. A rate is (kT/h) exp(−barrier/kT), with that prefactor assumed, for a guest that is already at the start. It ignores the hop back, and so is no rate of diffusion. Neighbours lie within 0.45 Å of the sum of the two covalent radii. Charges and volumes are Bader's, and are null where the program warned of unstable basins at or beside the guest, and for Be, whose charges proved erratic. Moments are Hirshfeld's, and in a host that is otherwise no magnet a small one on the cell alone may be an artefact. atoms_near lists those within 3.6 Å of the guest, by their x, y and z from it in Å. band is at the one k-point, and gives each image's distance of the guest from its start in Å, and its energy in eV. Of the other bands, an unfinished one was usually stopped as too high, so its top is no saddle, and one to no well ends under 0.05 eV below its top. band's_warnings are the program's own codes. estimated_change_at_a_relaxed_volume_eV comes from the pressures and the bulk modulus, and isn't included in any value.", "lab_check": "This missed its check. It rests on three loose measurements of Cu's activation energy, with a mark of 25% on average. The last probably includes the energy of solution, and our mean top over the element is 58% under it. We found no value that we could use for amorphous Ta–N, Ta–Si–N, Ti–Si–N, W–N or a carbide. In 32 scored cases in metallic glasses the same barrier was on average 53% off, and too low in all. So these single hops' barriers and rates shouldn't be taken for those of long-range diffusion. No solution energy was checked.", "known_errors": "Sites differ, so in nitrides and carbides a case's mean solution energy has a standard error of about 0.24 eV (34% of its typical size), and its mean barrier one of 0.23 eV (18%). In other hosts those are 0.16 eV (26%) and 0.18 eV (16%). A missed path leaves a barrier too high, and a missed site leaves a solution energy too high and usually its barrier too low. A settling of the glass that no run exposed counts as binding, and leaves a solution energy too low. The later rounds of the search lowered the first round's top by over 0.1 eV in 161 of 791 voids. In 5% of hops the motion across the top is chiefly the host's, so the barrier of the guest's own step may differ. In 15 cases, a search twice as hard from another seed moved 90 solution energies by a mean of 0.24 eV (31% of their mean size): 22 down and 14 up by over 0.1 eV, and at worst by 2.0. It moved 88 barriers by a mean of 0.29 eV (22% of their mean size): 22 down and 24 up by over 0.1 eV, and at worst by 2.5. It moved those 15 cases' mean barriers by a mean of 0.16 eV (12% of their mean size). Going from the one k-point to the mesh moved 1309 barriers of voids and vacancies by a mean of 0.05 eV (5% of their mean size), and a 3×3×3 mesh then moved 16 voids' barriers by a mean of 0.02 eV (1% of their mean size). VASP's r²SCAN, on the same structures, differed from 23 barriers by a mean of 0.005 eV (0.5% of their mean size). The test of a top's order left 13 voids' barriers unchanged, 12 of them in metallic glasses. Three more, in trial cells of nitrides, gave no comparison, as the repeat found a lower start. No larger cell was tried.", "the_host": {"cells": "3 periodic cells with no surface, chosen from four or five for a low energy and no strong Bragg peak, though so small a cell can be partly ordered or demixed. Learned potentials quenched them from the melt (NEP89, under 1 GPa, at about 600 K/ps), with springs to keep hot anions from pairing. The learned PET-MAD-S 1.6 annealed each briefly and kept whichever of 330 or more local disturbances, swaps of unlike atoms among them, lowered it, and r²SCAN relaxed it to about zero stress. Such a glass can still settle further, and a deposited film can be more porous, less pure or crystalline.", "atoms_in_a_cell": {"N": 65, "Ta": 52}, "in_r²SCAN_without_spin": {"density_g_cm3": 12.26, "one_cell's_rough_bulk_modulus_GPa": 240, "states_at_the_Fermi_level_per_eV_and_atom": 0.22, "mean_Bader_charges_e": {"N": -1.66, "Ta": 2.08}}}, "over_the_voids": {"solution_energy_eV": {"count": 6, "r²SCAN's_range": [0.22], "r²SCAN's_standard_error": 0.45, "methods'_agreement_beyond_0.05_eV": {"on_each_member's_sign": {"agree": 6, "disagree": 0}, "on_each_pair's_order": {"agree": 14, "disagree": 0, "too_close_to_tell": 1}}}, "barrier_eV": {"count": 6, "r²SCAN's_range": [1.56], "r²SCAN's_standard_error": 0.54, "methods'_agreement_beyond_0.05_eV": {"on_each_member's_sign": {"agree": 6, "disagree": 0}, "on_each_pair's_order": {"agree": 14, "disagree": 0, "too_close_to_tell": 1}}}, "top_over_the_element_eV": {"count": 6, "r²SCAN's_range": [2.44], "r²SCAN's_standard_error": 0.48, "methods'_agreement_beyond_0.05_eV": {"on_each_member's_sign": {"agree": 6, "disagree": 0}, "on_each_pair's_order": {"agree": 13, "disagree": 0, "too_close_to_tell": 2}}}}, "voids": [{"cell": 1, "solution_energy_eV": {"r²SCAN": 2.71, "PBEsol": 2.56, "RPBE": 2.74}, "barrier_eV": {"r²SCAN": 1.56, "RPBE": 1.36}, "top_over_the_element_eV": {"r²SCAN": 4.27, "PBEsol": 4.07, "RPBE": 4.1}, "end_over_start_eV": {"r²SCAN": 0.45, "PBEsol": -0.02, "RPBE": 0.57}, "log10_of_the_hop's_rate_per_s": {"100 °C": {"r²SCAN": -8.2, "PBEsol": -7.6, "RPBE": -5.5, "spread": 2.7}, "400 °C": {"r²SCAN": 1.5, "PBEsol": 1.8, "RPBE": 2.9, "spread": 1.4}}, "in_r²SCAN": {"start's_distance_from_the_void_Å": 3.3, "at_the_start": {"neighbours": {"Ta": {"count": 8, "shortest_Å": 2.73, "mean_Å": 3.02}}, "charge_e": -0.74, "volume_Å³": 25.7, "moment_μB": 0.0}, "host_atoms_displaced_over_1_Å_at_the_start": {"N": 1, "Ta": 1}, "rise_in_the_cell's_pressure_on_insertion_GPa": 3.62, "estimated_change_at_a_relaxed_volume_eV": {"solution_energy": -0.24, "barrier": -0.26}, "at_the_top": {"neighbours": {"Ta": {"count": 7, "shortest_Å": 2.71, "mean_Å": 3.02}}, "charge_e": -0.7, "volume_Å³": 28.3, "moment_μB": 0.0}, "moving_most_across_the_top": "the guest", "at_the_end": {"neighbours": {"N": {"count": 1, "shortest_Å": 2.1, "mean_Å": 2.1}, "Ta": {"count": 7, "shortest_Å": 2.83, "mean_Å": 3.12}}, "charge_e": 0.09, "volume_Å³": 22.3, "moment_μB": 0.0}, "jump_Å": 3.18, "neighbours_left_behind": 5, "other_atoms_that_moved_over_1_Å": ["N 1.9", "N 1.7", "N 1.3", "N 1.3"], "band": [[0.0, 0.0], [0.2, 0.53], [0.7, 1.01], [1.9, 1.62], [2.8, 1.32], [3.0, 0.74], [3.2, 0.48]], "other_bands'_tops_eV": ["2.64 (unfinished)", "3.22 (unfinished)", "3.25 (unfinished)"], "proposed_paths_that_gave_no_band": 1, "moved_with_spin": false, "rise_in_the_cell's_pressure_from_start_to_top_GPa": 1.63}}, {"cell": 1, "barrier_eV": {"PBEsol": 1.59, "RPBE": 1.6}, "end_over_start_eV": {"PBEsol": 1.04, "RPBE": 1.04}, "log10_of_the_hop's_rate_per_s": {"100 °C": {"r²SCAN": -12.5, "PBEsol": -8.5, "RPBE": -8.8, "spread": 4.0}, "400 °C": {"r²SCAN": -0.9, "PBEsol": 1.3, "RPBE": 1.1, "spread": 2.2}}, "in_r²SCAN": {"start's_distance_from_the_void_Å": 1.1, "at_the_start": {"neighbours": {"N": {"count": 1, "shortest_Å": 2.51, "mean_Å": 2.51}, "Ta": {"count": 7, "shortest_Å": 2.66, "mean_Å": 3.0}}, "charge_e": -0.26, "volume_Å³": 22.8, "moment_μB": 0.0}, "host_atoms_displaced_over_1_Å_at_the_start": {"N": 1}, "rise_in_the_cell's_pressure_on_insertion_GPa": 4.34, "estimated_change_at_a_relaxed_volume_eV": {"solution_energy": -0.34, "barrier": -0.08}, "at_the_top": {"neighbours": {"Ta": {"count": 6, "shortest_Å": 2.54, "mean_Å": 3.02}}, "charge_e": -0.36, "volume_Å³": 24.9, "moment_μB": 0.0}, "moving_most_across_the_top": "the guest", "at_the_end": {"neighbours": {"Ta": {"count": 6, "shortest_Å": 2.77, "mean_Å": 2.93}}, "charge_e": -0.63, "volume_Å³": 27.0, "moment_μB": 0.0}, "jump_Å": 2.4, "neighbours_left_behind": 6, "other_atoms_that_moved_over_1_Å": ["N 2.0"], "band": [[0.0, 0.0], [0.3, 0.12], [1.0, 0.07], [1.2, 0.18], [1.3, 1.21], [1.6, 1.68], [2.0, 1.8], [2.4, 1.7], [2.5, 1.42], [2.5, 1.23], [2.4, 1.19]], "other_bands'_tops_eV": ["1.86", "1.97", "3.37 (unfinished)", "3.75 (unfinished)", "2.33 (unfinished)"], "moved_with_spin": false, "rise_in_the_cell's_pressure_from_start_to_top_GPa": 0.46}}, {"cell": 2, "solution_energy_eV": {"r²SCAN": 0.92, "PBEsol": 0.28, "RPBE": 1.08}, "barrier_eV": {"PBEsol": 5.41, "RPBE": 4.66}, "top_over_the_element_eV": {"PBEsol": 5.69, "RPBE": 5.75}, "end_over_start_eV": {"PBEsol": 5.22, "RPBE": 4.48}, "log10_of_the_hop's_rate_per_s": {"100 °C": {"r²SCAN": -56.7, "PBEsol": -60.2, "RPBE": -50.1, "spread": 10.1}, "400 °C": {"r²SCAN": -25.4, "PBEsol": -27.4, "RPBE": -21.8, "spread": 5.6}}, "host_settled_in_another_run_by_eV": {"r²SCAN": 0.79}, "in_r²SCAN": {"start's_distance_from_the_void_Å": 1.3, "at_the_start": {"neighbours": {"Ta": {"count": 7, "shortest_Å": 2.68, "mean_Å": 2.95}}, "charge_e": -0.86, "volume_Å³": 25.8, "moment_μB": 0.0}, "host_atoms_displaced_over_1_Å_at_the_start": {"N": 1, "Ta": 1}, "rise_in_the_cell's_pressure_on_insertion_GPa": 2.15, "estimated_change_at_a_relaxed_volume_eV": {"solution_energy": -0.04, "barrier": -0.29}, "at_the_top": {"neighbours": {"N": {"count": 1, "shortest_Å": 2.23, "mean_Å": 2.23}, "Ta": {"count": 6, "shortest_Å": 2.68, "mean_Å": 2.89}}, "charge_e": -0.22, "volume_Å³": 22.2, "moment_μB": 0.0}, "moving_most_across_the_top": "Ta, 2.8 Å from the guest", "at_the_end": {"neighbours": {"N": {"count": 1, "shortest_Å": 2.15, "mean_Å": 2.15}, "Ta": {"count": 7, "shortest_Å": 2.73, "mean_Å": 3.0}}, "charge_e": -0.21, "volume_Å³": 22.7, "moment_μB": 0.0}, "jump_Å": 3.98, "neighbours_left_behind": 5, "other_atoms_that_moved_over_1_Å": ["N 1.7", "N 1.1", "N 1.1", "Ta 1.1"], "band": [[0.0, 0.0], [0.2, 0.55], [0.2, 2.14], [0.2, 1.49], [0.2, 1.72], [0.7, 2.63], [1.6, 3.81], [2.7, 4.82], [3.1, 4.84], [3.7, 5.15], [4.0, 4.94]], "other_bands'_tops_eV": ["6.09", "3.99 (to no well)", "6.94 (unfinished)"], "moved_with_spin": false, "rise_in_the_cell's_pressure_from_start_to_top_GPa": 2.72}}, {"cell": 2, "solution_energy_eV": {"r²SCAN": 0.22, "PBEsol": 0.19, "RPBE": 0.52}, "barrier_eV": {"r²SCAN": 2.21, "PBEsol": 1.83, "RPBE": 2.2}, "top_over_the_element_eV": {"r²SCAN": 2.44, "PBEsol": 2.02, "RPBE": 2.72}, "end_over_start_eV": {"r²SCAN": 1.39, "PBEsol": 0.99, "RPBE": 1.51}, "log10_of_the_hop's_rate_per_s": {"100 °C": {"r²SCAN": -17.0, "PBEsol": -11.8, "RPBE": -16.9, "spread": 5.2}, "400 °C": {"r²SCAN": -3.4, "PBEsol": -0.5, "RPBE": -3.4, "spread": 2.9}}, "host_settled_in_another_run_by_eV": {"r²SCAN": 0.6}, "in_r²SCAN": {"start's_distance_from_the_void_Å": 2.4, "at_the_start": {"neighbours": {"Ta": {"count": 7, "shortest_Å": 2.64, "mean_Å": 2.98}}, "charge_e": -0.75, "volume_Å³": 26.7, "moment_μB": 0.0}, "host_atoms_displaced_over_1_Å_at_the_start": {"N": 5, "Ta": 3}, "rise_in_the_cell's_pressure_on_insertion_GPa": 4.11, "estimated_change_at_a_relaxed_volume_eV": {"solution_energy": -0.31, "barrier": 0.26}, "at_the_top": {"neighbours": {"Ta": {"count": 8, "shortest_Å": 2.72, "mean_Å": 2.95}}, "charge_e": -0.83, "volume_Å³": 23.8, "moment_μB": 0.0}, "moving_most_across_the_top": "N, 2.8 Å from the guest", "at_the_end": {"neighbours": {"Ta": {"count": 7, "shortest_Å": 2.69, "mean_Å": 2.86}}, "charge_e": -0.97, "volume_Å³": 25.1, "moment_μB": 0.0}, "jump_Å": 2.07, "neighbours_left_behind": 3, "other_atoms_that_moved_over_1_Å": ["N 2.1", "N 1.5", "N 1.3", "N 1.2"], "band": [[0.0, 0.0], [0.2, 0.28], [0.3, 0.49], [0.3, 0.68], [0.6, 1.04], [0.5, 1.0], [0.4, 0.88], [1.2, 1.61], [2.1, 2.2], [2.1, 1.19], [2.1, 1.31]], "band's_warnings": ["neb_end_point"], "other_bands'_tops_eV": ["4.17", "4.27", "10.16 (unfinished)"], "moved_with_spin": false, "rise_in_the_cell's_pressure_from_start_to_top_GPa": -2.47}}, {"cell": 3, "solution_energy_eV": {"r²SCAN": 0.66, "PBEsol": 0.22, "RPBE": 0.87}, "barrier_eV": {"r²SCAN": 3.5, "PBEsol": 3.04, "RPBE": 3.19}, "top_over_the_element_eV": {"r²SCAN": 4.17, "PBEsol": 3.26, "RPBE": 4.06}, "end_over_start_eV": {"r²SCAN": 2.51, "PBEsol": 2.11, "RPBE": 2.28}, "log10_of_the_hop's_rate_per_s": {"100 °C": {"r²SCAN": -34.4, "PBEsol": -28.2, "RPBE": -30.2, "spread": 6.2}, "400 °C": {"r²SCAN": -13.1, "PBEsol": -9.6, "RPBE": -10.7, "spread": 3.5}}, "in_r²SCAN": {"start's_distance_from_the_void_Å": 1.4, "at_the_start": {"neighbours": {"Ta": {"count": 7, "shortest_Å": 2.73, "mean_Å": 2.91}}, "charge_e": -0.86, "volume_Å³": 25.7, "moment_μB": 0.0}, "host_atoms_displaced_over_1_Å_at_the_start": {"N": 1}, "rise_in_the_cell's_pressure_on_insertion_GPa": 2.25, "estimated_change_at_a_relaxed_volume_eV": {"solution_energy": -0.09, "barrier": -0.13}, "at_the_top": {"neighbours": {"N": {"count": 1, "shortest_Å": 2.47, "mean_Å": 2.47}, "Ta": {"count": 7, "shortest_Å": 2.72, "mean_Å": 2.9}}, "charge_e": -0.5, "volume_Å³": 24.1, "moment_μB": 0.0, "atoms_near": "N 0.33 2.44 0.12; Ta -0.90 -2.56 -0.15; Ta -1.56 2.08 -0.89; Ta 1.91 1.58 1.27; N -1.83 -1.44 -1.60; Ta 0.68 -1.54 2.33; Ta 1.33 1.94 -1.66; N 1.35 -2.61 0.42; N 2.26 -0.33 1.90; Ta 0.43 -0.58 -2.97; N -2.85 1.17 0.42; N 2.20 0.20 -2.27; N -1.35 -2.15 2.01; Ta 2.30 -1.86 -1.39"}, "moving_most_across_the_top": "Ta, 3.1 Å from the guest", "at_the_end": {"neighbours": {"Ta": {"count": 8, "shortest_Å": 2.79, "mean_Å": 3.0}}, "charge_e": -0.54, "volume_Å³": 25.1, "moment_μB": 0.0}, "jump_Å": 2.96, "neighbours_left_behind": 5, "other_atoms_that_moved_over_1_Å": ["N 1.7"], "band": [[0.0, 0.0], [0.1, 0.23], [0.5, 1.51], [1.1, 2.42], [1.5, 2.69], [2.2, 3.14], [2.5, 3.3], [2.7, 3.5], [2.9, 3.48], [3.0, 2.81], [3.0, 2.56]], "other_bands'_tops_eV": ["3.02 (to no well)", "7.93 (unfinished)"], "moved_with_spin": false, "rise_in_the_cell's_pressure_from_start_to_top_GPa": 1.28}}, {"cell": 3, "solution_energy_eV": {"r²SCAN": 1.69, "PBEsol": 1.09, "RPBE": 1.6}, "barrier_eV": {"r²SCAN": 2.53, "PBEsol": 2.11, "RPBE": 2.19}, "top_over_the_element_eV": {"r²SCAN": 4.21, "PBEsol": 3.2, "RPBE": 3.79}, "end_over_start_eV": {"r²SCAN": 1.92, "PBEsol": 1.72, "RPBE": 1.62}, "log10_of_the_hop's_rate_per_s": {"100 °C": {"r²SCAN": -21.3, "PBEsol": -15.6, "RPBE": -16.7, "spread": 5.7}, "400 °C": {"r²SCAN": -5.8, "PBEsol": -2.6, "RPBE": -3.2, "spread": 3.2}}, "in_r²SCAN": {"start's_distance_from_the_void_Å": 1.7, "at_the_start": {"neighbours": {"N": {"count": 2, "shortest_Å": 2.0, "mean_Å": 2.04}, "Ta": {"count": 6, "shortest_Å": 2.79, "mean_Å": 3.17}}, "charge_e": 0.98, "volume_Å³": 19.2, "moment_μB": 0.0}, "host_atoms_displaced_over_1_Å_at_the_start": {"N": 3, "Ta": 2}, "rise_in_the_cell's_pressure_on_insertion_GPa": 1.87, "estimated_change_at_a_relaxed_volume_eV": {"solution_energy": -0.06, "barrier": -0.07}, "at_the_top": {"neighbours": {"N": {"count": 1, "shortest_Å": 2.4, "mean_Å": 2.4}, "Ta": {"count": 5, "shortest_Å": 2.65, "mean_Å": 2.9}}, "charge_e": -0.05, "volume_Å³": 23.8, "moment_μB": 0.0}, "moving_most_across_the_top": "the guest", "at_the_end": {"neighbours": {"Ta": {"count": 7, "shortest_Å": 2.65, "mean_Å": 3.02}}, "charge_e": -0.62, "volume_Å³": 26.4, "moment_μB": 0.0}, "jump_Å": 2.37, "neighbours_left_behind": 4, "other_atoms_that_moved_over_1_Å": ["N 2.7"], "band": [[0.0, 0.0], [0.0, 0.21], [0.1, 0.98], [0.1, 1.04], [0.1, 1.58], [0.1, 1.19], [0.1, 1.2], [0.2, 1.43], [1.1, 2.58], [2.0, 1.9], [2.4, 1.87]], "band's_warnings": ["neb_end_point"], "other_bands'_tops_eV": ["3.40 (unfinished)", "3.58 (unfinished)", "3.70 (unfinished)", "4.08 (unfinished)"], "moved_with_spin": false, "rise_in_the_cell's_pressure_from_start_to_top_GPa": 0.89}}], "run_times": ["a search for paths on the learned potential PET-MAD-S 1.6 (118 atoms): 3,400 s on 16 vCPUs (AMD EPYC).", "r²SCAN relaxations and elastic bands in our DFT code, for a guest in a void, 17 runs (118 atoms): 33 to 258 s each on one H100.", "searches for saddles and their ends with a learned potential, and not DFT, 8 runs (118 atoms): 36 to 196 s each on one shared H100.", "searches for lower electronic states, and single points in r²SCAN, PBEsol and RPBE, in our DFT code, 8 runs (117 to 118 atoms): 46 to 135 s each on one H100.", "a search for paths on the learned potential PET-MAD-S 1.6, 3 runs (118 atoms): 1,704 to 2,842 s each on 4 vCPUs (AMD EPYC).", "r²SCAN relaxation of an element's crystal in our DFT code (2 atoms): 18 s on 8 vCPUs (AMD EPYC).", "PBEsol relaxation of an element's crystal in our DFT code (2 atoms): 12 s on 8 vCPUs (AMD EPYC).", "RPBE relaxation of an element's crystal in our DFT code (2 atoms): 16 s on 8 vCPUs (AMD EPYC).", "searches for lower electronic states, and single points in r²SCAN, PBEsol and RPBE, in our DFT code (117 atoms): 42 s on one H200."]}